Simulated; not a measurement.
{"formula": "CsNaPuBr6", "space_group": "P-31c", "property": "magnetic ground state among collinear orders", "method": {"name": "r²SCAN+rVV10", "program": "dft", "known_error": "On compounds of Ce, Yb and the actinides in our tests, it told rightly whether a magnet has a net moment or is an antiferromagnet in 29 of 41, and gave moments to 30 of 43 that have no magnetic order."}, "notes": ["The moments are spins alone, and a site's is that within a sphere whose radius is about 0.4 of its atom's shortest bond.", "The values with spin–orbit coupling rest on a further run, with no atom moved and the spins started along c. All the others leave it out. A small change in an actinide's spin doesn't show that the coupling matters little.", "A partly filled 5f shell has several states in r²SCAN, and a calculation can end in one that is up to 0.1 eV per atom above the lowest, with another gap and another ranking of the magnetic orders.", "The moments on plutonium are the spins alone, without the orbital moment, which opposes the spin and is usually as large or larger. The real moments on plutonium, and their order, may be quite different, or they may vanish.", "r²SCAN puts the filled 5f levels of plutonium too high and the empty ones too low, so the real gap may be much wider than r²SCAN's, as it was by 1.5 to 2 eV in our tests of three dioxides."], "caution": "Some of these results are doubtful; see the notes after them.", "structure": {"cell": {"a": 7.386, "c": 15.588}, "sites": [["Cs", "2b", 0, 0, 0], ["Na", "2c", "1/3", "2/3", 0.25], ["Pu", "2d", "2/3", "1/3", 0.25], ["Br", "12i", 0.0163, 0.3755, 0.6474]], "relaxed_in": "r²SCAN+rVV10", "starting_structure": "a calculated one from the Alexandria database"}, "values": {"magnetic_order": "ferromagnetic", "kind_of_order_is_decided_in_this_method": false, "net_moment_μB_per_formula_unit": 4.0, "magnetisation_T": 0.13, "site_moments_μB": {"Pu": 4.0, "Br": -0.03}, "with_spin_orbit": {"sizes_of_spin_moments_μB": {"Pu": 3.8}, "net_spin_moment_μB_per_formula_unit": 3.86}, "without_it_on_the_same_k_points": {"sizes_of_spin_moments_μB": {"Pu": 4.0}, "net_spin_moment_μB_per_formula_unit": 4.0}, "list_of_orders_from_another_structure_or_filling": [{"order": "spins opposed in 2/3 of the Pu–Pu pairs at 7.37 Å and half at 8.93 Å", "energy_meV_per_magnetic_atom": -203}, {"order": "spins opposed in 2/3 of the Pu–Pu pairs at 7.37 Å and 1/3 at 8.93 Å", "energy_meV_per_magnetic_atom": -203}, {"order": "spins opposed in 2/3 of the Pu–Pu pairs at 7.37 Å and 2/3 at 8.93 Å", "energy_meV_per_magnetic_atom": -203}, {"order": "spins opposed in none of the Pu–Pu pairs at 7.37 Å and all at 8.93 Å", "energy_meV_per_magnetic_atom": 0.0}, {"order": "parallel spins", "energy_meV_per_magnetic_atom": 0}]}, "ground_state": {"method": "r²SCAN+rVV10", "program": "dft", "energy_above_hull_meV_per_atom": 53}, "notes_on_the_results": {"notes": ["By their coarse meshes of k-points, the list's energies can be several meV off.", "The magnetic order is undecided, since the lowest states are too close to rank with confidence. One of them has opposed spins and no net moment, and the values are for another.", "This is the lowest state found from six collinear starts. The list's distances and energies, per Pu, are from rougher runs with fewer k-points, on the structure to which parallel spins first relaxed. With the two compared states relaxed and with the full k-points, the best other state (spins opposed in none of the pairs at 7.37 Å and all at 8.93 Å) lies within 0.1 meV per Pu of it. The list leaves out further states, from 0.0 up.", "Parallel spins gain 224 meV per Pu by a distortion that changes the crystal's symmetry, to which an opposed order led, and the comparison allows for that. Much of that gain may come from another filling of the f orbitals, and not from the atoms' moves.", "A distortion to a lower symmetry strains the crystal by up to 1.7% and shifts atoms by up to 0.06 Å, which is averaged out in the structure that is given.", "The list is from before parallel spins gained 224 meV per Pu, so its differences hold much of that gain, and aren't couplings of the spins."]}}